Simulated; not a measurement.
{"formula": "Sc4Ni2Ir", "space_group": "R-3m", "property": "relaxed structure and formation energy", "method": {"name": "r²SCAN", "program": "dft", "known_error": "On alloys and other crystals with few anions or none in our tests, it missed measured formation enthalpies by 0.05 eV per atom and volumes by 1.5% on average. Its competing phases and elements may have used any of our builds. Put on one zero, their energies agreed within 0.13 meV per atom in nine of ten, but about one magnetic run in fifty ended in another state."}, "notes": ["A learned potential took the relaxation's first steps, and DFT finished it. No distortion of lower symmetry was looked for, except any that an order of spins or orbitals brings, so the crystal may be unstable against one.", "The values with spin–orbit coupling rest on a further run, with no atom moved. All the others leave it out.", "The hull is built from a list of measured and predicted phases of these elements, in the same method. Most of those were relaxed by a learned potential and then loosely by DFT, which in a few left the potential's cell as it was.", "In our tests the cohesive energies of 22 transition metals missed by 0.4 eV per atom on average, and a compound carries its elements' errors in proportion.", "The states at the Fermi level are averaged over about 0.1 eV.", "A label such as Sc1 counts that element's sites, in the structure's order.", "The formation energy is relative to hcp Sc (ferromagnetic in r²SCAN, unlike the real metal; the moments lower that metal by about 40 meV per Sc atom), ferromagnetic fcc Ni and fcc Ir.", "Our list of phases has no other structure of this formula, so none was compared."], "structure": {"cell": {"a": 4.456, "c": 21.768}, "sites": [["Sc", "6c", 0, 0, 0.1262], ["Sc", "6c", 0, 0, 0.3782], ["Ni", "6c", 0, 0, 0.2537], ["Ir", "3a", 0, 0, 0]], "relaxed_in": "r²SCAN", "before_relaxation": {"source": "a calculated one from the Alexandria database", "space_group": "R-3m", "cell": {"a": 4.494, "c": 21.843}, "sites": [["Sc", "6c", 0, 0, 0.1262], ["Sc", "6c", 0, 0, 0.378], ["Ni", "6c", 0, 0, 0.2533], ["Ir", "3a", 0, 0, 0]]}}, "values": {"formation_energy_eV_per_atom": -0.594, "energy_above_hull_meV_per_atom": 46, "cohesive_energy_eV_per_atom": 5.24, "band_gap_eV": 0.0, "states_at_fermi_level_per_eV_per_atom": 0.42, "unenhanced_sommerfeld_coefficient_mJ_per_K2_per_mol_of_atoms": 1.0, "density_g_per_cm3": 6.51, "volume_Å3_per_atom": 17.82, "magnetic_order": "none", "formation_energy_with_spin_orbit_eV_per_atom": -0.591, "band_gap_with_spin_orbit_eV": 0.0, "states_at_fermi_level_with_spin_orbit_per_eV_per_atom": 0.43, "dimensions_of_bonding": 3, "is_polar": false, "nearest_neighbours_Å": {"Sc–Ni": 2.68, "Sc–Ir": 2.75}, "neighbours": {"Sc1": "1 Ir at 2.75 Å, 4 Ni at 2.77 Å and 6 Sc at 3.12 Å", "Sc2": "4 Ni (3 at 2.68 and 1 at 2.71 Å), 3 Ir at 2.75 Å and 6 Sc (3 at 3.12 and 3 at 3.23 Å)", "Ni": "8 Sc (3 at 2.68, 1 at 2.71 and 4 at 2.77 Å) and 3 Ir at 3.10 Å", "Ir": "8 Sc at 2.75 Å and 6 Ni at 3.10 Å"}, "lowest_mixture_of_other_formulas": [{"formula": "ScNi", "space_group": "Pm-3m", "share_of_atoms": 0.449, "formation_energy_eV_per_atom": -0.466, "structure_is_from": "the Materials Project"}, {"formula": "Sc11Ir4", "space_group": "Fm-3m", "share_of_atoms": 0.306, "formation_energy_eV_per_atom": -0.746, "structure_is_from": "the Materials Project"}, {"formula": "Sc2NiIr", "space_group": "Fm-3m", "share_of_atoms": 0.245, "formation_energy_eV_per_atom": -0.826, "structure_is_from": "the Materials Project"}], "energy_above_that_mixture_meV_per_atom": 46}, "notes_on_the_results": {"notes": ["No lower state came from starting with parallel or opposed spins."]}, "run_times": {"relaxation_and_ground_state": ["The learned potential PET-OMat, first guess at the structure, which DFT may not use (7 atoms): 6 s on 4 vCPUs (AMD EPYC).", "r²SCAN single point, 9 runs: from 10 s (7 atoms, 256 k-points, light settings) to 31 s (14 atoms, 128 k-points, spin-polarised, light settings) on 4 vCPUs (Intel Xeon), summing to 2.6 min.", "r²SCAN single point, 2 runs (14 atoms, 128 k-points, spin-polarised, light settings): 25 to 28 s each on 16 vCPUs (Intel Xeon).", "r²SCAN relaxation (7 atoms, 338 k-points, 5 steps): 15 s on 4 vCPUs (Intel Xeon).", "r²SCAN relaxation (7 atoms, 864 k-points, 5 steps): 16 s on 16 vCPUs (Intel Xeon).", "r²SCAN single point with band energies (7 atoms, 392 k-points, bands at 180 k-points): 19 s on 4 vCPUs (Intel Xeon).", "r²SCAN single point with density of states (7 atoms, 196 k-points, 1,568-point k-mesh for the density of states): 10 s on 4 vCPUs (Intel Xeon).", "r²SCAN+SOC single point with density of states (7 atoms, 196 k-points, 1,568-point k-mesh for the density of states): 21 s on 16 vCPUs (Intel Xeon).", "Together these used 38 vCPU-minutes."]}}